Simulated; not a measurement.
{"formula": "Ti4N", "space_group": "Pm-3m", "property": "phonon-limited electrical resistivity", "method": {"name": "An attempt at harmonic phonons and their coupling to the electrons by linear response in r²SCAN, without spin–orbit coupling, and then at the Boltzmann equation, whose result our own script scales to the converged plasma energy", "program": "dft", "known_error": "In our tests it gave 0.35 to 1.6 times the measured resistivities of 37 compounds, and typically 0.85 times."}, "notes": ["Spin fluctuations are left out, and if they are strong here they would add to the resistivity."], "caution": "Some of these results are doubtful; see the notes after them.", "values": {"resistivity_300K_microohm_cm": null}, "structure": {"cell": {"a": 4.156}, "sites": [["Ti", "1a", 0, 0, 0], ["Ti", "3c", 0, 0.5, 0.5], ["N", "1b", 0.5, 0.5, 0.5]], "relaxed_in": "r²SCAN", "starting_structure": "a calculated one from the Alexandria database"}, "ground_state": {"method": "r²SCAN", "program": "dft", "energy_above_hull_meV_per_atom": 58, "magnetic_order": "antiferromagnetic"}, "notes_on_the_results": {"notes": ["No value is given. The ground state has moments, which a run in PBEsol didn't keep, and this calculation is of the crystal without them.", "The run's numbers follow all the same. They may be far off.", "The DFT code relaxed the crystal again in r²SCAN, where its volume is 0.2% larger. Linear response gave its harmonic phonons and their coupling to the electrons, on a mesh that stands for a supercell 12 Å wide. The electrons' smearing of 0.4 eV, with which the phonons were calculated, can hide a weak charge-density wave. For the sums over the Fermi surface, the phonons and their coupling were interpolated onto a much denser mesh.", "By the Boltzmann equation, phonons give a perfect crystal 39.3 μΩ cm at 300 K.", "Carriers, in r²SCAN: a plasma energy of 3.54 eV, 0.98 states per eV per atom at the Fermi level, and a root mean square speed of 0.27 × 10⁶ m/s.", "Scattering: λ = 0.44, and λ_tr = 0.48 with each collision counted by how much it turns the current. Half of λ_tr comes from phonons under 26.4 meV. The lifetime, by Drude's formula, is 9.94 fs.", "In μΩ cm, the resistivity is 1207 λ_tr over the square of the plasma energy in eV, times 0.91 for how fully 300 K excites the phonons, and times 0.93 for the rest: the current favours the states that scatter least, and the bands change within kT of the Fermi level. With only the temperature and the phonons' excitation changed, as in Ziman's formula, it rises by 0.392% per K at 300 K, and falls to 4.02 μΩ cm at 77 K, where that formula errs high. Half of the resistivity at 77 K comes from phonons under 22.5 meV.", "The mean free path, weighted by the current, is 3.14 nm. A square wire 8 nm wide along an edge of the cubic cell would have 49.1 μΩ cm, if its walls scatter every electron diffusely. Wires in other directions may differ: in our two tests on cubic metals, they gave up to 7% more in NiAl, and about twice as much in ReO₃.", "By Drude's formula, the resistivity is scaled from the plasma energy on the Fermi surface's mesh to the converged one. The mean free path isn't scaled, and its change with the mesh isn't given. With an eighth of the points on the mesh for the Fermi surface, the resistivity comes out within 1%, and the wire's differs by under 1%. The full mesh's density of states is within 3% of the converged one. The phonons' own mesh wasn't refined. The phonons were calculated directly at none of the wavevectors that would double the primitive cell, so an instability there could be missed.", "The remaining notes are on the crystal's structure and ground state.", "Another structure of this formula, one from Alexandria in space group P2/m, lies 30 meV per atom below the crystal.", "DFT often gives a metal weak moments that the real one lacks, so this one's may not be real."]}, "run_times": {"this_property": ["r²SCAN single point, 2 runs (5 atoms): 5 s (128 k-points) and 7 s (1,372 k-points) on 4 vCPUs (Intel Xeon).", "r²SCAN relaxation (5 atoms, 9×9×9 k-mesh, 5 steps): 9 s on 4 vCPUs (Intel Xeon).", "r²SCAN DFPT electron–phonon coupling with its ground state, Boltzmann resistivity and Eliashberg equations (5 atoms, 9×9×9 k-mesh, 3×3×3 q-mesh, 24×24×24 fine k- and q-mesh): 2.1 min on 16 vCPUs (AMD EPYC).", "Together these used 34 vCPU-minutes."]}}